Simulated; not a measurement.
{"material": "amorphous Ti₀.₆Hf₀.₄O₂ on 4H-SiC", "family": "amorphous insulators on GaN and silicon carbide", "design": {"channel": "4H-SiC", "host": "Ti", "guest": "Hf", "share": 0.4, "nitrogen": 0}, "what": "one cell of amorphous Ti₀.₆Hf₀.₄O₂", "formula": "Hf14Ti21O70", "method": "Quenched from the melt with the learned potential PET-MAD, which also gave the vibrations, and relaxed with its cell in r²SCAN (our DFT code). The gap with vibrations is from one snapshot, so its difference from the gap at rest is noisy. A gap is at Γ. It passes over one filled level for every 20 anions, and up to as many empty ones that are spread over fewer than ten atoms. The optical permittivity is from r²SCAN in VASP.", "check_against_measurements": {"summary": "Barriers for holes were compared with 18 photoemission values from three groups, mostly of simple oxides on GaN. A change of insulator within one group's values was 0.63 eV off, against 1.03 eV for predicting no change, but among the metal oxides alone it was hardly better than predicting no change. Barriers for electrons failed the same check (1.6 eV off, no better than no change), and oxynitrides, the interface's own dipole and the other properties are unchecked.", "properties": {"barrier for holes": {"bar": "missed, with an error in a change of 0.63 eV, where 0.5 was allowed and predicting no change gives 1.03", "least_change_taken_as_resolved": "0.65 eV"}}, "failed": {"barrier for electrons": "an error in a change of 1.63 eV, against a bar of 0.50 and 1.60 for predicting no change"}}, "known_limit": "Against 12 measured cases on GaN and SiC, ten of this method's conduction edges were within about 0.8 eV, as often high as low. MgO's was about 3 eV too low, and that of an oxide of Al and Ti 1.5 eV too high. So a change in the barrier for electrons between insulators was no better than predicting none.", "caveats": ["By our own rule, a cell is partly crystallised if its cations' strongest Bragg peak is over half a perfect crystal's. Glassy ones have 0.15 to 0.4 of it, and some lie between.", "The hybrid's gaps of these glasses can miss those of real films by about 2 eV either way. Silica's is 9.9 eV against a measured 8.9 (Afanas'ev and Stesmans, 2000), and MgO's barriers on GaN are 2.3 eV for holes and 0.1 for electrons, against a measured 1.2 and 2.8 (Supardan and colleagues, 2019)."], "quench_ps": 14.1, "partly_crystallised": false, "density_g_cm3": 5.521, "optical_permittivity_zz": 4.596, "gap_ev": {"r2scan": 3.49, "hse06": 4.731, "dielectric_dependent_pbe0": 5.183, "dielectric_dependent_pbe0_with_vibrations": 4.698}, "cations": {"Hf": {"anions_around": 6.429, "median_bond_angstrom": 2.092}, "Ti": {"anions_around": 5.381, "median_bond_angstrom": 1.928}}, "largest_force_left_ev_angstrom": 0.035, "structure_from_learned_potential": {"lattice_angstrom": [[11.178, 0.0, 0.0], [0.0, 11.178, 0.0], [0.0, 0.0, 11.178]], "sites_fractional": [["O", 0.8492, 0.0045, 0.837], ["O", 0.603, 0.335, 0.2952], ["O", 0.0615, 0.4276, 0.0784], ["O", 0.4062, 0.6955, 0.9999], ["O", 0.0169, 0.6391, 0.9461], ["O", 0.2098, 0.7112, 0.1269], ["Hf", 0.4723, 0.2129, 0.0582], ["Ti", 0.11, 0.5904, 0.0613], ["Ti", 0.5257, 0.2028, 0.372], ["Hf", 0.6145, 0.9816, 0.1847], ["Hf", 0.263, 0.8004, 0.6841], ["Hf", 0.2388, 0.3788, 0.7461], ["Ti", 0.7622, 0.9671, 0.7078], ["O", 0.5339, 0.5502, 0.1522], ["O", 0.2735, 0.1915, 0.0885], ["O", 0.3975, 0.3713, 0.1368], ["Ti", 0.3362, 0.101, 0.7869], ["O", 0.808, 0.4353, 0.0507], ["O", 0.8739, 0.1224, 0.0431], ["Ti", 0.0063, 0.1945, 0.3422], ["O", 0.4262, 0.5197, 0.5661], ["O", 0.2279, 0.2218, 0.8207], ["Ti", 0.909, 0.4516, 0.1727], ["Hf", 0.1274, 0.8166, 0.2554], ["O", 0.8922, 0.0624, 0.3136], ["O", 0.3795, 0.4576, 0.8224], ["O", 0.3376, 0.5015, 0.3396], ["O", 0.7801, 0.923, 0.1489], ["O", 0.6378, 0.06, 0.8015], ["O", 0.5981, 0.86, 0.3453], ["Ti", 0.7228, 0.7091, 0.836], ["Ti", 0.787, 0.6253, 0.6009], ["O", 0.5952, 0.5718, 0.8962], ["Ti", 0.4879, 0.459, 0.2704], ["O", 0.992, 0.1257, 0.4962], ["O", 0.6175, 0.9778, 0.5808], ["O", 0.559, 0.3561, 0.9811], ["O", 0.4934, 0.8885, 0.0874], ["Hf", 0.6216, 0.2123, 0.6974], ["O", 0.8413, 0.2695, 0.4213], ["O", 0.6312, 0.1111, 0.0568], ["O", 0.6054, 0.8274, 0.8606], ["O", 0.0763, 0.1155, 0.1973], ["Ti", 0.2353, 0.3848, 0.411], ["O", 0.146, 0.9676, 0.3574], ["O", 0.4107, 0.8163, 0.5338], ["O", 0.1868, 0.3533, 0.2561], ["Hf", 0.3757, 0.6482, 0.4458], ["O", 0.0909, 0.4668, 0.772], ["O", 0.3982, 0.292, 0.4097], ["Hf", 0.0174, 0.9453, 0.4871], ["O", 0.2453, 0.6479, 0.5823], ["O", 0.6239, 0.2334, 0.5091], ["Ti", 0.3757, 0.7836, 0.1455], ["O", 0.1155, 0.8406, 0.586], ["O", 0.61, 0.3892, 0.7344], ["O", 0.4304, 0.1302, 0.9106], ["O", 0.7376, 0.6972, 0.2069], ["O", 0.4129, 0.062, 0.4397], ["O", 0.7568, 0.7047, 0.4625], ["Hf", 0.0884, 0.6603, 0.4931], ["O", 0.3393, 0.9222, 0.8147], ["O", 0.998, 0.8724, 0.1335], ["O", 0.4316, 0.1785, 0.6703], ["O", 0.2769, 0.9193, 0.1875], ["O", 0.1941, 0.1918, 0.3976], ["Ti", 0.4519, 0.8106, 0.8855], ["Ti", 0.6532, 0.6989, 0.3402], ["Ti", 0.7539, 0.1094, 0.9246], ["Ti", 0.3055, 0.1606, 0.5353], ["O", 0.9586, 0.633, 0.6205], ["O", 0.647, 0.0777, 0.3421], ["Hf", 0.5067, 0.5401, 0.7142], ["Ti", 0.8592, 0.7607, 0.1212], ["O", 0.4543, 0.1209, 0.2199], ["Hf", 0.2533, 0.0887, 0.2462], ["O", 0.8223, 0.5612, 0.8051], ["Hf", 0.4446, 0.5067, 0.0012], ["O", 0.8032, 0.7962, 0.7259], ["O", 0.8047, 0.7396, 0.978], ["O", 0.6418, 0.6518, 0.6779], ["Hf", 0.716, 0.4294, 0.8985], ["O", 0.1418, 0.7155, 0.78], ["O", 0.2449, 0.3198, 0.5792], ["Ti", 0.7363, 0.391, 0.4117], ["O", 0.5608, 0.5672, 0.3866], ["O", 0.9774, 0.6251, 0.173], ["O", 0.1154, 0.4846, 0.449], ["O", 0.7505, 0.255, 0.854], ["O", 0.8469, 0.9482, 0.5491], ["O", 0.997, 0.7873, 0.3872], ["Ti", 0.2161, 0.35, 0.1045], ["O", 0.7791, 0.1396, 0.6475], ["O", 0.2444, 0.0523, 0.6309], ["O", 0.8074, 0.4835, 0.3065], ["Ti", 0.9293, 0.0276, 0.1541], ["Ti", 0.5145, 0.9303, 0.4747], ["Hf", 0.7806, 0.1057, 0.472], ["O", 0.9544, 0.3123, 0.2431], ["O", 0.2151, 0.7075, 0.3687], ["O", 0.7604, 0.4752, 0.5499], ["O", 0.2573, 0.4968, 0.0213], ["O", 0.4113, 0.7072, 0.7642], ["O", 0.4315, 0.7284, 0.2804], ["Ti", 0.0183, 0.6092, 0.7847]]}, "structure_after_r2scan": {"lattice_angstrom": [[10.9, 0.051, -0.187], [0.051, 10.959, -0.106], [-0.187, -0.106, 11.646]], "sites_fractional": [["O", 0.865, 0.0138, 0.8352], ["O", 0.5978, 0.3371, 0.2947], ["O", 0.0594, 0.4196, 0.0858], ["O", 0.3879, 0.7007, 0.9897], ["O", 0.0357, 0.64, 0.9388], ["O", 0.2236, 0.6827, 0.1417], ["Hf", 0.4753, 0.2085, 0.0578], ["Ti", 0.1133, 0.581, 0.0574], ["Ti", 0.5337, 0.2077, 0.3775], ["Hf", 0.621, 0.9914, 0.1984], ["Hf", 0.2517, 0.8166, 0.6708], ["Hf", 0.2254, 0.3745, 0.7399], ["Ti", 0.7782, 0.9762, 0.706], ["O", 0.4916, 0.5829, 0.1458], ["O", 0.278, 0.1785, 0.0893], ["O", 0.4001, 0.3698, 0.1365], ["Ti", 0.3352, 0.1, 0.7846], ["O", 0.7979, 0.4422, 0.0582], ["O", 0.8808, 0.1144, 0.0429], ["Ti", 0.0077, 0.1978, 0.3428], ["O", 0.4398, 0.5227, 0.5593], ["O", 0.2154, 0.2135, 0.8082], ["Ti", 0.9105, 0.4489, 0.1722], ["Hf", 0.1331, 0.8004, 0.2515], ["O", 0.9055, 0.0562, 0.3171], ["O", 0.3706, 0.4569, 0.8119], ["O", 0.3459, 0.4952, 0.3448], ["O", 0.7872, 0.9266, 0.1594], ["O", 0.6458, 0.0546, 0.7958], ["O", 0.6001, 0.8823, 0.3494], ["Ti", 0.7204, 0.7144, 0.8421], ["Ti", 0.773, 0.6429, 0.5987], ["O", 0.587, 0.5732, 0.896], ["Ti", 0.4827, 0.4704, 0.2616], ["O", 0.9932, 0.1322, 0.4928], ["O", 0.6191, 0.9898, 0.5818], ["O", 0.5552, 0.3588, 0.9835], ["O", 0.5121, 0.8651, 0.1219], ["Hf", 0.6226, 0.2107, 0.6974], ["O", 0.8423, 0.2839, 0.4183], ["O", 0.6317, 0.1037, 0.0563], ["O", 0.5942, 0.8254, 0.8741], ["O", 0.0859, 0.1131, 0.2025], ["Ti", 0.2382, 0.3731, 0.4107], ["O", 0.1573, 0.9558, 0.3532], ["O", 0.4087, 0.816, 0.5398], ["O", 0.195, 0.3422, 0.257], ["Hf", 0.3673, 0.6495, 0.4561], ["O", 0.0832, 0.4789, 0.7572], ["O", 0.3978, 0.285, 0.4287], ["Hf", 0.0099, 0.9442, 0.463], ["O", 0.2355, 0.6488, 0.5815], ["O", 0.6237, 0.2339, 0.5163], ["Ti", 0.3975, 0.7567, 0.1549], ["O", 0.1048, 0.8387, 0.5646], ["O", 0.6117, 0.3889, 0.7398], ["O", 0.4308, 0.138, 0.906], ["O", 0.7337, 0.7029, 0.2143], ["O", 0.413, 0.0574, 0.4328], ["O", 0.7257, 0.725, 0.4724], ["Hf", 0.0744, 0.6551, 0.4878], ["O", 0.328, 0.9248, 0.8134], ["O", 0.0052, 0.869, 0.1318], ["O", 0.4302, 0.177, 0.6717], ["O", 0.2878, 0.8995, 0.1909], ["O", 0.1941, 0.1863, 0.399], ["Ti", 0.4346, 0.8025, 0.8759], ["Ti", 0.6398, 0.711, 0.335], ["Ti", 0.7588, 0.1047, 0.9255], ["Ti", 0.3071, 0.1539, 0.5364], ["O", 0.9475, 0.6403, 0.6151], ["O", 0.666, 0.0965, 0.343], ["Hf", 0.5014, 0.5388, 0.7135], ["Ti", 0.8564, 0.7614, 0.1265], ["O", 0.4609, 0.1192, 0.2219], ["Hf", 0.2633, 0.0728, 0.2523], ["O", 0.8221, 0.5639, 0.8196], ["Hf", 0.4353, 0.5059, 0.9911], ["O", 0.8016, 0.8015, 0.7352], ["O", 0.8033, 0.7431, 0.985], ["O", 0.637, 0.6561, 0.6902], ["Hf", 0.716, 0.4326, 0.9017], ["O", 0.1253, 0.7406, 0.7659], ["O", 0.239, 0.3132, 0.5799], ["Ti", 0.7397, 0.4186, 0.4002], ["O", 0.5934, 0.5491, 0.3653], ["O", 0.9797, 0.6273, 0.1619], ["O", 0.1138, 0.4756, 0.4451], ["O", 0.7522, 0.2534, 0.8637], ["O", 0.8531, 0.9543, 0.5517], ["O", 0.988, 0.781, 0.3706], ["Ti", 0.2187, 0.3361, 0.1089], ["O", 0.7893, 0.151, 0.6533], ["O", 0.255, 0.0313, 0.6224], ["O", 0.8355, 0.4997, 0.3119], ["Ti", 0.9386, 0.0257, 0.1566], ["Ti", 0.5152, 0.9282, 0.4806], ["Hf", 0.7905, 0.1235, 0.4818], ["O", 0.9418, 0.3013, 0.2347], ["O", 0.2076, 0.693, 0.3716], ["O", 0.7527, 0.4897, 0.5432], ["O", 0.2503, 0.4734, 0.0061], ["O", 0.398, 0.7056, 0.7539], ["O", 0.4476, 0.7241, 0.3108], ["Ti", 0.0113, 0.6252, 0.7805]]}, "run_times": ["r²SCAN and HSE06 on the channel's crystal in our DFT code (8 atoms): 8 s on 16 vCPUs (Intel Xeon).", "melt, quench and vibrations of the glass with PET-MAD, 6 runs (105 atoms): 894 to 1,101 s each on 4 vCPUs (Intel Xeon).", "r²SCAN relaxation of the glass in our DFT code, 6 runs (105 atoms): 194 to 494 s each on 16 vCPUs (AMD EPYC).", "levels of the glass in our DFT code, once with HSE06 and twice with dielectric-dependent PBE0, 6 runs (105 atoms): 345 to 821 s each on 16 vCPUs (AMD EPYC, Intel Xeon).", "melt and quench of the insulator on the channel with PET-MAD, 10 runs (276 atoms): 770 to 1,872 s each on 16 vCPUs (AMD EPYC, Intel Xeon).", "r²SCAN relaxation of the stack in our DFT code, 10 runs (372 atoms): 232 to 627 s each on 16 vCPUs (AMD EPYC, Intel Xeon)."]}